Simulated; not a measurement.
{"formula": "Pd5Pt2Zn", "space_group": "Pbam", "property": "Bader charges", "method": {"name": "r²SCAN, with Bader's analysis of the density", "program": "our DFT code", "known_error": "In our tests on over 100 crystals, our DFT code's and VASP's mean charges of an element differed by 0.01 e in the median, and by about 0.3 e at most, in perchlorates, where our DFT code's match a calculation with all the electrons."}, "notes": ["A Bader charge is not an oxidation state: in a salt it's usually smaller, and in an alloy it also counts how the atoms share the space.", "Our own script averages the atoms' charges, and gives any maximum of the density on a bond between two like atoms of a non-metal or metalloid to those atoms.", "Electrons between the atoms, as in an electride, count as an atom's unless the density has a maximum there.", "The values leave out spin–orbit coupling."], "structure": {"cell": {"a": 5.481, "b": 10.956, "c": 3.941}, "sites": [["Pd", "2a", 0, 0, 0], ["Pd", "4g", 0.0183, 0.2546, 0], ["Pd", "4h", 0.2332, 0.6211, 0.5], ["Pt", "4h", 0.2359, 0.8738, 0.5], ["Zn", "2c", 0, 0.5, 0]], "relaxed_in": "r²SCAN", "starting_structure": "a calculated one from the Alexandria database"}, "values": {"mean_charges_e": {"Pd": 0.0, "Pt": -0.32, "Zn": 0.67}, "mean_basin_volumes_Å3": {"Pd": 14.7, "Pt": 17.2, "Zn": 10.6}}, "ground_state": {"method": "r²SCAN", "program": "our DFT code", "energy_above_hull_meV_per_atom": 6, "magnetic_order": "none"}, "run_times": {"this_property": ["Our DFT code, r²SCAN single point with Bader charges (16 atoms, 378 k-points): 27 s on 16 vCPUs (Intel Xeon)."]}}